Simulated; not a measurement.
{"formula": "Sr7Sn(BO3)6", "space_group": "R-3", "property": "Seebeck coefficient against doping and temperature", "of": {"carriers": "electrons"}, "method": {"name": "Boltzmann equation at a constant relaxation time, on r²SCAN's bands with spin–orbit coupling", "program": "The DFT code and BoltzTraP2 26.3.1", "known_error": "In our only tests with gaps over 1 eV in r²SCAN, on three oxides and TiCoSb, whose gaps reach 2.2 eV, it fell short of all 14 measured coefficients, typically by a third."}, "notes": ["BoltzTraP2 interpolated the bands from 69 k-points that symmetry leaves distinct, and misses further points near the edges by about 3 meV.", "Each mass is that of one parabolic band with as many electrons and the same conductivity or Seebeck coefficient.", "The values without an axis are for grains of all orientations side by side.", "While one sign of carrier conducts, the coefficient depends on how the relaxation time changes with energy, and not on its length. The second set of values has scattering in proportion to the density of states, which in doped crystals missed measurements by more, nearly always falling short, and sometimes had the wrong sign.", "The highest power factor is sought among the dopings of 10¹⁷ to 10²¹ per cm³ that give the coefficient the carriers' own sign, and leave the Fermi level within 0.5 eV of the gap.", "Doping only moves the Fermi level in the static crystal's bands, which is crude at 10²¹ per cm³. Phonon drag and polarons are left out, and whether the crystal can be so doped or so heated isn't calculated.", "The remaining notes are on the crystal's structure and ground state.", "The gap in r²SCAN is typically 20 to 30% too narrow, by our tests."], "values": {"net_doping_per_cm3": [1e+18, 1e+19, 1e+20, 1e+21], "seebeck_coefficient_microvolt_per_K": {"300 K": [-436, -243, -87, -17], "600 K": [-528, -331, -150, -29], "900 K": [-580, -383, -194, -40]}, "seebeck_coefficient_with_scattering_by_density_of_states_microvolt_per_K": {"300 K": [-384, -195, -53, 13], "600 K": [-473, -277, -102, 20], "900 K": [-522, -325, -138, 16]}, "seebeck_coefficient_by_axis_microvolt_per_K": {"a": {"300 K": [-437, -244, -87, -19], "600 K": [-529, -332, -152, -34], "900 K": [-582, -385, -196, -46]}, "c": {"300 K": [-436, -243, -86, -12], "600 K": [-526, -329, -148, -18], "900 K": [-576, -379, -189, -26]}}, "conductivity_over_relaxation_time_1e18_per_ohm_m_s": {"300 K": [0.042, 0.42, 3.9, 24], "600 K": [0.039, 0.39, 3.6, 22], "900 K": [0.035, 0.35, 3.3, 20]}, "conductivity_over_relaxation_time_by_axis_1e18_per_ohm_m_s": {"a": {"300 K": [0.042, 0.41, 3.9, 24], "600 K": [0.039, 0.38, 3.6, 23], "900 K": [0.035, 0.35, 3.3, 21]}, "c": {"300 K": [0.043, 0.42, 3.9, 22], "600 K": [0.039, 0.39, 3.6, 20], "900 K": [0.035, 0.35, 3.3, 17]}}, "fermi_level_above_the_conduction_band_bottom_eV": {"300 K": [-0.07, 0.0, 0.11, 0.43], "600 K": [-0.19, -0.07, 0.09, 0.42], "900 K": [-0.34, -0.16, 0.05, 0.4]}, "conductivity_mass_in_electron_masses": {"300 K": [0.67, 0.68, 0.73, 1.2], "600 K": [0.72, 0.73, 0.77, 1.3], "900 K": [0.8, 0.81, 0.85, 1.4]}, "seebeck_mass_in_electron_masses": {"300 K": [0.64, 0.64, 0.66, 0.55], "600 K": [0.65, 0.65, 0.66, 0.49], "900 K": [0.65, 0.65, 0.65, 0.44]}, "highest_power_factor_over_relaxation_time_1e10_W_per_m_K2_s": {"300 K": 3.2, "600 K": 8.3, "900 K": 13}, "doping_at_that_power_factor_per_cm3": {"300 K": 4e+19, "600 K": 1e+20, "900 K": 2e+20}, "seebeck_coefficient_at_that_power_factor_microvolt_per_K": {"300 K": -138, "600 K": -145, "900 K": -159}, "gap_of_these_bands_eV": 4.57}, "structure": {"cell": {"a": 12.474, "c": 9.245}, "sites": [["Sr", "3a", 0, 0, 0], ["Sr", "18f", 0.0349, 0.4643, 0.3068], ["Sn", "3b", 0, 0, 0.5], ["B", "18f", 0.0561, 0.1953, 0.2453], ["O", "18f", 0.0047, 0.2609, 0.191], ["O", "18f", 0.0294, 0.1559, 0.3903], ["O", "18f", 0.0363, 0.8644, 0.1684]], "relaxed_in": "r²SCAN", "starting_structure": "a calculated one from the Materials Cloud three-dimensional crystals database, as copied in the data set Massive Atomic Diversity"}, "ground_state": {"method": "r²SCAN", "program": "dft", "energy_above_hull_meV_per_atom": 0, "magnetic_order": "none"}, "notes_on_the_results": {"notes": ["The bands have a gap of 4.57 eV, against a gap of 4.57 eV without spin–orbit coupling.", "Within 0.3 eV of their bottom, the conduction bands have minima at Γ (one valley)."]}, "run_times": {"this_property": ["r²SCAN+SOC single point with band energies, 3 runs (32 atoms, 3×3×3 k-mesh): from 12 s (bands at 3 k-points) to 74 s (bands at 83 k-points) on 16 vCPUs (AMD EPYC), summing to 1.9 min.", "BoltzTraP2, band interpolation and Boltzmann transport (32 atoms, 19 bands, 69 irreducible k-points): 5 s on 4 vCPUs (AMD EPYC).", "BoltzTraP2, band interpolation and search for valleys (32 atoms, 19 bands, 69 irreducible k-points): 2 s on 4 vCPUs (AMD EPYC).", "Together these used 30 vCPU-minutes."]}}